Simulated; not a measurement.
{"formula": "ZrNb2N", "space_group": "P4/nmm", "property": "plasma frequency and Fermi velocity", "method": {"name": "r²SCAN", "program": "The DFT code and BoltzTraP2 26.3.1", "known_error": "In our tests on 28 metals, its plasma frequencies missed the measured ones by 13% in the median and were mostly too high, most of all in the magnets Fe and FeSn, at 1.7 and 2.6 times the measured."}, "notes": ["BoltzTraP2 interpolated the bands from 1020 irreducible k-points. The sums over the Fermi surface are at 300 K, without spin–orbit coupling. The plasma frequency is Drude's, unscreened. All electrons are taken to have one mean free path λ, which isn't calculated. Correlations that make electrons heavier are left out."], "structure": {"origin_choice": 2, "cell": {"a": 3.314, "c": 11.199}, "sites": [["Zr", "2c", 0.25, 0.25, 0.0996], ["Nb", "2c", 0.25, 0.25, 0.4256], ["Nb", "2c", 0.25, 0.25, 0.7119], ["N", "2c", 0.25, 0.25, 0.9022]], "relaxed_in": "r²SCAN", "starting_structure": "a calculated one from the Alexandria database"}, "values": {"plasma_frequency_eV": 4.26, "rms_fermi_velocity_1e5_m_per_s": 4.54, "resistivity_times_mean_free_path_1e-16_ohm_m2": 13.2, "lowest_plasma_frequency_eV": 3.46, "highest_plasma_frequency_eV": 4.6, "resistivity_times_mean_free_path_along_best_axis_1e-16_ohm_m2": 11.4, "resistivity_times_mean_free_path_along_worst_axis_1e-16_ohm_m2": 19.7}, "ground_state": {"method": "r²SCAN", "program": "dft", "energy_above_hull_meV_per_atom": 50, "magnetic_order": "none"}, "notes_on_the_results": {"notes": ["The plasma frequency is 4.60 eV in the ab plane and 3.46 along c, with a root mean square of 4.26. On their own k-mesh, these sums have 0.52 states per eV and atom at the Fermi level.", "The resistivity times λ is 11.4 × 10⁻¹⁶ Ω m² in the ab plane and 19.7 along c, with a harmonic mean of 13.2."]}, "run_times": {"this_property": ["r²SCAN single point with band energies, 2 runs (8 atoms, 392 k-points): 15 s (bands at 72 k-points) and 21 s (bands at 164 k-points) on 4 vCPUs (AMD EPYC).", "r²SCAN single point with band energies, 5 runs (8 atoms, 392 k-points): from 9 s (bands at 424 k-points) to 14 s (bands at 1,020 k-points) on 16 vCPUs (AMD EPYC), summing to 55 s.", "BoltzTraP2, band interpolation and Boltzmann transport, 4 runs (8 atoms, 7 bands): from 4 s (72 irreducible k-points) to 9 s (1,020 irreducible k-points) on 4 vCPUs (Intel Xeon), summing to 22 s.", "Together these used 19 vCPU-minutes."]}}